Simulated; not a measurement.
{"formula": "Bi4Ge3O12", "space_group": "I-43d", "property": "surface energy and band edges", "of": {"face": "(3 1 0)", "terminations": ["Bi (out of Bi3O), with BiO (out of BiO3) at 1.08 Å, 2 O (out of BiO3) at 1.52 Å, O at 1.96 Å, 2 O at 2.17 Å, 2 O (out of 3 O) at 2.46 Å, 2 Ge at 2.60 Å, BiO (out of Bi3O) at 2.74 Å and GeO2 at 3.01 Å beneath it as cut", "2 Bi (out of Bi3O), with O (out of 3 O) at 0.24 Å, O at 0.34 Å, BiO (out of BiO3) at 1.08 Å, Ge at 1.35 Å, 2 O (out of BiO3) at 1.52 Å, O at 1.96 Å, 2 O at 2.17 Å, O at 2.35 Å, 3 O at 2.46 Å, 2 Ge at 2.60 Å, Bi2O (out of Bi3O) at 2.73 Å and GeO2 at 3.01 Å beneath it as cut"]}, "method": {"name": "r²SCAN on a slab", "program": "dft"}, "notes": ["The cut isn't flat, but goes round some atoms.", "The cut breaks 17.1 Bi–O (2.18 to 2.61 Å) bonds per nm², for the two new faces together.", "The slab's two sides differ, so its energy and stress are their means, and any pair of numbers is in the order of the terminations.", "The slab is bare and stoichiometric. A learned potential (PET-OMat) chose its cut and starting positions, from which r²SCAN relaxed it, with its middle held.", "The values leave out spin–orbit coupling.", "The remaining notes are on the crystal's structure and ground state.", "With spin–orbit coupling a gap in r²SCAN is usually too narrow, so it needn't be nearer the real one than the gap without."], "caution": "Some of these results are doubtful; see the notes after them.", "structure": {"cell": {"a": 10.543}, "sites": [["Bi", "16c", 0.0865, 0.0865, 0.0865], ["Ge", "12a", 0.375, 0, 0.25], ["O", "48e", 0.0383, 0.1237, 0.6804]], "relaxed_in": "r²SCAN", "starting_structure": "a measured one from the Crystallography Open Database", "slab": {"atoms": 152, "thickness_A": 13.3, "surface_cell": {"a": 10.54, "b": 17.48, "gamma": 107.5}}}, "values": {"mean_surface_energy_J_per_m2": null, "ionisation_energy_eV": null, "electron_affinity_eV": null}, "ground_state": {"method": "r²SCAN", "program": "dft", "energy_above_hull_meV_per_atom": 0, "magnetic_order": "none"}, "notes_on_the_results": {"notes": ["More than 3.5 Å below the face, neighbouring atoms move 0.5 Å against each other as the slab relaxes, so it may no longer be a piece of this crystal. So its figures are unreliable, and none is given as a value.", "The remaining notes are on the crystal's structure and ground state.", "The ground state's band edges weren't searched for again with spin–orbit coupling, so its gap with that may be too wide.", "Without spin–orbit coupling, a wide gap in r²SCAN of an oxide of Bi is typically within about 10% of the measured edge of absorption."], "on_the_method": {"known_error": "None applies, since it gives no value."}}, "run_times": {"this_property": ["The learned potential PET-OMat, first guess at the structure, which DFT may not use (38 atoms): 11 s on 4 vCPUs (Intel Xeon).", "The learned potential PET-OMat, screening and relaxations of candidate slabs, 6 runs: from 7 s (at most 128 atoms) to 6.9 min (at most 200 atoms, 5 faces) on 16 vCPUs, summing to 21 min.", "r²SCAN relaxation in a fixed cell, 7 runs (cell with vacuum): from 71 s (76 atoms, 4 k-points, 8 steps) to 3.1 min (152 atoms, 2 k-points, 10 steps) on 16 vCPUs (AMD EPYC), summing to 14 min.", "r²SCAN single point, 16 runs: from 26 s (76 atoms, 4 k-points, cell with vacuum) to 13 min (190 atoms, 24 k-points, cell with vacuum) on 16 vCPUs (AMD EPYC), summing to 43 min.", "r²SCAN single point, 5 runs (38 atoms): from 28 s (20 k-points) to 2.5 min (66 k-points) on 4 vCPUs (AMD EPYC), summing to 5.7 min.", "r²SCAN single point, 2 runs (228 atoms, 24 k-points, cell with vacuum): 25 to 29 min each on 32 vCPUs (Intel Xeon).", "r²SCAN single point with band energies, 3 runs (114 atoms, cell with vacuum): from 2.3 min (4 k-points, bands at 12 k-points) to 3.9 min (9 k-points, bands at 14 k-points) on 16 vCPUs (AMD EPYC), summing to 8.6 min.", "r²SCAN single point with band energies, 2 runs (38 atoms, bands at 1 k-point): 15 s (2×2×2 k-mesh) and 23 s (3×3×3 k-mesh) on 4 vCPUs (AMD EPYC).", "HSE06 single point with band energies (38 atoms, 2×2×2 k-mesh, bands at 2 k-points): 55 s on 16 vCPUs (AMD EPYC).", "HSE06 single point, 3 runs (76 atoms, 4 k-points, cell with vacuum): 21 to 34 min each on 32 vCPUs (AMD EPYC), summing to 82 min.", "Together these used 96 vCPU-hours.", "These runs were for 6 cuts of its faces together."]}}